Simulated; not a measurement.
{"formula": "RaCuFeF7", "space_group": "C2", "property": "effective masses", "method": {"name": "r²SCAN+U without spin–orbit coupling or phonons, as the bare bands' conductivity masses, averaged over each edge's carriers at 300 K", "program": "The DFT code and BoltzTraP2 26.3.1"}, "notes": ["A carrier's mass is the harmonic mean over directions.", "The distance to the next band is the least at one k-point, among the states within 0.1 eV of the edge.", "The moments are held in their order, which a real crystal may have lost at 300 K. Another order, even of nearly the same energy, can halve or double a heavy mass.", "Values are capped at 50 mₑ. A heavier mass is only rough, and the interpolation's noise can make it far too light.", "These masses can depend strongly on the U, and with the same U two codes differed by a quarter in one of our tests. Real carriers in such a crystal may hop as small polarons, which are left out.", "The remaining notes are on the crystal's structure and ground state.", "Nearly all the compounds of Ra from which the hull is built are copies of like elements' compounds, so a missing competing phase is likelier than usual.", "r²SCAN+U can choose the wrong magnetic order, or give one to a crystal that really has none."], "caution": "Some of these results are doubtful; see the notes after them.", "structure": {"cell": {"a": 10.831, "b": 10.112, "c": 5.695, "beta": 118.92}, "sites": [["Ra", "2a", 0, 0, 0], ["Ra", "2b", 0, 0.3733, 0.5], ["Cu", "4c", 0.1841, 0.5859, 0.1297], ["Fe", "4c", 0.1918, 0.7962, 0.644], ["F", "2a", 0, 0.5112, 0], ["F", "2b", 0, 0.8768, 0.5], ["F", "4c", 0.1247, 0.7463, 0.2754], ["F", "4c", 0.1264, 0.2319, 0.2547], ["F", "4c", 0.1332, 0.6367, 0.7465], ["F", "4c", 0.135, 0.1425, 0.7603], ["F", "4c", 0.2448, 0.8903, 0.9758], ["F", "4c", 0.2491, 0.9643, 0.5353]], "relaxed_in": "r²SCAN+U (U = 2.5 eV on Fe)", "starting_structure": "a guess, made by putting other elements into another crystal's structure, with its cell estimated from like compounds, by learned potentials and a fit to DFT's volumes"}, "values": {"electron_mass_mₑ": 40, "electron_masses_by_direction_mₑ": {"along b": 26, "along c": 30, "normal to the bc plane": "over 50"}, "electron_density_of_states_mass_mₑ": 14, "effective_density_of_conduction_states_at_300_K_per_cm3": 1.4e+21, "distance_to_the_next_conduction_band_of_its_spin_eV": 0.0, "hole_mass_mₑ": 13, "hole_masses_by_direction_mₑ": {"along b": 6.6, "along c": 14, "normal to the bc plane": "over 50"}, "hole_density_of_states_mass_mₑ": 9.9, "effective_density_of_valence_states_at_300_K_per_cm3": 7.8e+20, "distance_to_the_next_valence_band_of_its_spin_eV": 0.0}, "ground_state": {"method": "r²SCAN+U", "program": "dft", "energy_above_hull_meV_per_atom": 0, "magnetic_order": "antiferromagnetic"}, "notes_on_the_results": {"notes": ["Electrons: 26.3 mₑ along b, 29.9 along c and 340 normal to the bc plane, with a harmonic mean of 40.3. Their density-of-states mass, with all bands and valleys, is 14.3 mₑ. At the edge's own wavevector, the next band of its spin lies 0.06 eV higher. Among the states within 0.1 eV of the edge, that vertical distance falls to zero.", "Holes: 6.57 mₑ along b, 13.7 along c and over 1100 normal to the bc plane, with a harmonic mean of 13.3. Their density-of-states mass, with all bands and valleys, is 9.85 mₑ. At the edge's own wavevector, the next band of its spin lies 0.14 eV lower. Among the states within 0.1 eV of the edge, that vertical distance falls to zero.", "The gap of these bands, 1.41 eV, is well under HSE06's, 4.30, but HSE06 can overstate the gaps of such compounds, so either may be the nearer.", "The magnetic cell is twice as large as the crystal's primitive cell. That folds the bands, so the next band can be the same one, brought from another wavevector.", "The remaining notes are on the crystal's structure and ground state.", "The crystal has moments on Cu, which has no U, and in our tests on such compounds the gap in r²SCAN+U was typically a third of HSE06's."], "on_the_method": {"known_error": "We have no test on magnets or on bands as narrow as its electrons' and holes', whose masses depend strongly on the functional and the U, and whose real carriers often hop as small polarons."}}, "run_times": {"this_property": ["r²SCAN+U single point with band energies, 8 runs (40 atoms, 72 k-points, spin-polarised): from 2.1 min (bands at 1 k-point) to 16 min (bands at 160 k-points) on 16 vCPUs, summing to 78 min.", "BoltzTraP2, band interpolation and Boltzmann transport (40 atoms, 8 bands, 186 irreducible k-points): 3 s on 4 vCPUs (Intel Xeon).", "Together these used 21 vCPU-hours."]}}